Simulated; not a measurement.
{"formula": "Ba2SnSbO6", "space_group": "Fm-3m", "property": "optical response and colour of a metal", "method": {"name": "r²SCAN", "program": "dft", "known_error": "In our tests on 21 metals, its reflectance near 633 nm missed the measured one by 4 percentage points in the median, but by 19 to 28 in copper, TiN and AuAl₂, and in an earlier test by 38 in VN."}, "notes": ["The spectrum is that of independent particles, without local fields or spin–orbit coupling. The free electrons' damping isn't calculated, but taken as 0.1 eV. The transitions between bands are smeared by 0.1 eV, and their lifetimes, which would smooth peaks and dips, are left out.", "A reflectance is a flat surface's at normal incidence, and the colour is that of its mirror reflection in daylight. They and ε are means over polarisations. The film is free-standing and has that mean ε, and the sunlight is AM1.5G. The sphere is far smaller than the wavelength, and a value for a range is a mean over photon energy. The dip is the lowest clear local minimum from 390 to 750 nm, and its place is only rough.", "The lowest plasmon is taken as the first energy at which ε₁ rises through zero with an ε₂ under 2, or under 5 if that zero is sharp. The strongest peak of energy loss can lie far higher."], "caution": "The crystal's structure or ground state is in some doubt; see the notes after the results.", "structure": {"cell": {"a": 8.378}, "sites": [["Ba", "8c", 0.25, 0.25, 0.25], ["Sn", "4a", 0, 0, 0], ["Sb", "4b", 0.5, 0.5, 0.5], ["O", "24e", 0.2519, 0, 0]], "relaxed_in": "r²SCAN", "starting_structure": "a calculated one from the Alexandria database"}, "values": {"unscreened_plasma_energy_of_free_electrons_eV": 3.66, "lowest_plasmon_eV": 1.88, "interband_onset_eV": 0.63, "width_of_clear_window_above_plasmon_eV": 2.94, "reflectance_percent": {"450 nm": 5, "550 nm": 1, "633 nm": 9, "650 nm": 14}, "permittivity_at_633_nm": {"ε1": 0.32, "ε2": 0.66}, "dip_in_reflectance": {"wavelength_nm": 560, "reflectance_percent": 1}, "interband_ε2": {"0.5 eV": 0.03, "0.75 eV": 2.6, "1 eV": 1.7, "1.25 eV": 1.1, "1.5 eV": 0.76, "2 eV": 0.45, "3 eV": 0.09, "5 eV": 1.2}, "colour_CIELAB": {"L*": 18, "a*": 29, "b*": -11, "C*": 31}, "sunlight_absorbed_by_an_opaque_piece_percent": 59, "daylight_through_a_10_nm_film_percent": 95, "absorption_of_a_small_sphere_in_water_um2_per_um3": {"400 to 700 nm": 4.5, "700 to 1350 nm": 40}, "mean_interband_ε2_from_800_to_2500_nm": 1.3}, "ground_state": {"method": "r²SCAN", "program": "dft", "energy_above_hull_meV_per_atom": 57, "magnetic_order": "none"}, "notes_on_the_results": {"notes": ["With the transitions between bands, the lowest plasmon lies at 1.88 eV, where the mean ε₁ rises through zero and ε₂, with the free electrons' part, is 0.74.", "Up to 8 eV, the mean ε₂ of the transitions between bands has local peaks of 2.4 at 0.8 eV, 2.7 at 5.8 eV and 5.0 at 7.7 eV. It first reaches 1 at 0.63 eV. It stays under 1 from the plasmon up to 4.81 eV, which is a clear window of 2.94 eV.", "Between 0.5 and 5 eV, a small sphere of it in water absorbs with its most prominent peak at 1.38 eV, where its cross-section for each volume is 102 μm² per μm³ and ε is −3.3 + 1.4i. The sphere's plasmon needs ε₁ near −3.5 and a small ε₂.", "The remaining notes are on the crystal's structure and ground state.", "By the formula's charges, its Sb has a partly filled s shell, so in the real crystal those ions may split into two valences and open a gap. In our tests BaBiO₃, SrBiO₃ and BiO₂ were metals with one Bi site, but had gaps in lower forms with two."]}, "run_times": {"this_property": ["r²SCAN single point with independent-particle optics (10 atoms, 432 k-points, 99 bands, k·p interpolation between the k-points): 16 s on 4 vCPUs (AMD EPYC)."]}}